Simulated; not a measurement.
{"formula": "Ba5Ag6", "space_group": "Cmmm", "property": "Bader charges", "method": {"name": "r²SCAN, with Bader's analysis of the density", "program": "our DFT code", "known_error": "In our tests on over 100 crystals, our DFT code's and VASP's mean charges of an element differed by 0.01 e in the median, and by about 0.3 e at most, in perchlorates, where our DFT code's match a calculation with all the electrons."}, "notes": ["Sites are numbered by element in the order of the structure's list, and are given only where an element's atoms differ by 0.05 e or more.", "A Bader charge is not an oxidation state: in a salt it's usually smaller, and in an alloy it also counts how the atoms share the space.", "Our own script averages the atoms' charges, and gives any maximum of the density on a bond between two like atoms of a non-metal or metalloid to those atoms.", "Electrons between the atoms, as in an electride, count as an atom's unless the density has a maximum there."], "values": {"mean_charges_e": {"Ba": 1.14, "Ag": -0.95}, "charges_of_unlike_sites_e": {"Ba1": 1.28, "Ba2": 1.11, "Ba3": 1.1, "Ag1": -1.09, "Ag2": -1.04, "Ag3": -0.72}, "mean_basin_volumes_Å3": {"Ba": 33.4, "Ag": 36.1}}, "structure": {"cell": {"a": 4.855, "b": 34.224, "c": 4.615}, "sites": [["Ba", "2a", 0, 0, 0], ["Ba", "4i", 0, 0.3869, 0], ["Ba", "4j", 0, 0.1981, 0.5], ["Ag", "4i", 0, 0.2743, 0], ["Ag", "4j", 0, 0.0852, 0.5], ["Ag", "4j", 0, 0.4595, 0.5]], "relaxed_in": "r²SCAN", "starting_structure": "a calculated one from the Alexandria database"}, "ground_state": {"method": "r²SCAN", "program": "our DFT code", "energy_above_hull_meV_per_atom": 10, "magnetic_order": "none"}, "run_times": {"this_property": ["Our DFT code, r²SCAN single point with Bader charges (11 atoms, 224 k-points): 59 s on 4 vCPUs (AMD EPYC)."]}}